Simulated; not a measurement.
{"property": "hyperfine couplings of a paramagnetic defect, as ESR and ENDOR would see them", "host": "wurtzite GaN", "formula": "GaN", "defect": "In on a site of Ga next to Mn on a site of Ga", "symbol": "In_Ga–Mn_Ga", "charge": 1, "spin_S": "3/2", "method": "Every coupling is calculated by DFT, and not measured, in the plane-wave PAW program VASP 6.6.1 (a patched build), with the tensors as in Szász, Hornos, Marsman and Gali (Phys. Rev. B 88, 075202). Each is under its method's name: the screened hybrid HSE06; DD-PBE0, an unscreened hybrid with a share of 1/ε∞ = 0.184 of exact exchange (with ε∞ from r²SCAN in our DFT code); the meta-GGA r²SCAN; or the GGA PBEsol. With less exact exchange a trapped carrier tends to spread further. The cell has 156 sites, on r²SCAN's lattice from our DFT code, with the Γ point alone, a cutoff of 405 eV and the PAW files Ga_d_GW, In_d, Mn_pv and N. The starting structure and the spin came from an earlier search over sites, shapes and spins, in r²SCAN and HSE06 in our DFT code. HSE06 relaxed it at that spin, aiming at forces under 0.05 eV/Å. Each method was then made self-consistent at that one structure and spin, from HSE06's orbitals. To show the one k-point's error, which is probably smaller in the hybrids, PBEsol was also run on a 2×2×2 Monkhorst–Pack mesh. The contact term includes VASP's perturbative term for the core's polarisation at Mn and N, which VASP finds with a GGA's potential in every method. It leaves out the frozen core's polarisation at Ga and In. No zero-field splitting is given, since this method can't give one for spins on heavier atoms or on separate anions. The calculation is scalar-relativistic, with no spin–orbit coupling, and so has no g shift and no orbital term. It has no vibrations either. Nuclear spins, moments and abundances are from EasySpin's table, after Stone (IAEA INDC(NDS)-0658 and 0650).", "lab_check": "For transition-metal guests' own nuclei, the method missed its check against 28 measured couplings: HSE06's median error in a coupling's size was 39%, with 8 within 30%. DD-PBE0's was 39%, r²SCAN's 51% and PBEsol's 48%. Even the 16 d³ and d⁵ ions of V to Fe, which have little orbital moment, were all too small in size in HSE06, by 30 to 57%. The 5 d⁷ and d⁸ ions of Co, Ni and Cu, whose orbital term is left out, were all too large, by 15 to 216%. For nuclei other than transition-metal guests' own, the method passed its check against 73 measured couplings of 45 centres: HSE06's median error in a coupling's size was 7%, with 65 within 30%. DD-PBE0's was 7%, r²SCAN's 10% and PBEsol's 19%. HSE06's median error in 16 measured quadrupole couplings' sizes was 8%, and 58 of 71 centres had the point group of their source's model. Signs weren't checked, and many of the measured values were read from abstracts or from others' tables. Another 8 measured centres have no finished calculation.", "known_error": "In tests in HSE06 on a few centres, the largest coupling of the atom with the most spin changed by up to 7% in a cell twice as large (5 centres, in SiC, AlN, Si₃N₄ and HfO₂), by up to 3% with a higher cutoff and finer grids (9 centres), and by under 1% when relaxed further (10). In the first two of those tests, weaker couplings changed by up to 11% and 6%. All of those were at the Γ point. For five more centres in smaller cells of InGaZnO₄, In₂O₃ and ZnO, three of them at a mean-value point, the higher cutoff and finer grids changed none by over 4%. In narrower gaps the spin reaches further, and the errors are larger: for Se⁺ in Si, in PBEsol, 512 sites on a mesh changed the nearest Si's coupling by about 20%, and a weaker one by over a factor of two. Each PAW file was tested on a few small radicals or free ions, against all-electron X2C in PySCF in the same functional, with the coupling's operator by our own code. Each isotope below has VASP's error in a for the worst test with s-like spin, and for the worst with pure p or d spin, whose a comes from polarisation alone, where there was such a test. Those errors are percentages of the all-electron HSE06 value, and a positive one lies on the side away from zero. With p or d spin, much of r²SCAN's and PBEsol's difference from HSE06 in a is this error in the core's treatment, so b and the atoms' spins compare the functionals more fairly. The field gradients weren't tested in that way. Quadrupole couplings of B, Zn, Ga, Ge and In may be somewhat off. Searching 61 defects again, with three times the random moves, found a lower state at 7 of their 183 stable charges (4%).", "definitions": "Couplings are for H = S·A·I, with the state's whole spin S, and include the sign of the isotope's magnetic moment. The isotropic part a is the contact term. The axial part b is half of the dipolar principal value of largest size, so an axial tensor has a + 2b along its axis and a − b across it. At g = 2, 28.0 MHz splits a line by 1 mT. Vzz is the electric field gradient's principal value of largest size, and η is |Vxx − Vyy|/|Vzz|. In the methods other than HSE06, b and Vzz are from the principal values whose axes lie nearest to HSE06's. An atom's spin is the net spin, in electrons, of all the space that is nearer to it than to any other atom, so a vacancy's is shared among its neighbours. The parts by angular momentum are those within its PAW sphere, which misses much of a diffuse orbital and can take in some of a neighbour's. Places are in Å from the defect's middle. They and the axes are in the Cartesian frame of the primitive cell below. A small v is a vacancy.", "notes": ["Spin lies in the d shell of Mn. Except in high-spin d⁵ and octahedral d³, the missing orbital term can change its couplings by up to a factor of three, or even their sign."], "structure_in_HSE06": {"in_words": "One In lies on a 4-fold site of Ga, with 4 N at 2.09 to 2.16 Å. One Mn lies on a 4-fold site of Ga, with 4 N at 1.86 to 1.93 Å. Those two atoms are 3.21 Å apart.", "atoms_as_element_x_y_z_spin": ["In -1.60 0.00 0.01 0.01", "Mn 1.60 0.00 -0.01 3.09", "N 0.18 -1.02 -0.65 -0.04", "N 3.11 -0.95 -0.60 -0.06", "N 1.56 0.02 1.88 -0.09", "N 1.56 1.84 -0.57 0.03", "N -1.62 1.98 -0.67 0.00", "N -3.32 -1.00 -0.67 -0.01", "N -1.62 -0.01 2.11 0.00"]}, "spin_on_all_atoms_by_element": {"HSE06": {"Ga": 0.1, "In": 0.01, "Mn": 3.09, "N": -0.2}, "DD-PBE0": {"Ga": 0.1, "In": 0.01, "Mn": 2.98, "N": -0.09}, "r²SCAN": {"Ga": 0.11, "In": 0.01, "Mn": 2.89, "N": -0.01}, "PBEsol": {"Ga": 0.13, "In": 0.01, "Mn": 2.69, "N": 0.16}, "PBEsol on the mesh": {"Ga": 0.14, "In": 0.01, "Mn": 2.69, "N": 0.17}}, "isotopes": {"⁵⁵Mn": {"I": "5/2", "γ/2π_MHz/T": 10.529, "Q_barn": 0.33, "natural_abundance_percent": 100.0, "tests_on_radicals": {"with pure d spin": {"all_electron_a_in_HSE06_MHz": -291, "VASP's_error_percent": {"HSE06": -9, "r²SCAN": 13, "PBEsol": 0}}}}, "¹¹⁵In": {"I": "9/2", "γ/2π_MHz/T": 9.386, "Q_barn": 0.77, "natural_abundance_percent": 95.71, "tests_on_radicals": {"with s-like spin": {"all_electron_a_in_HSE06_MHz": 3007, "VASP's_error_percent": {"HSE06": -3, "r²SCAN": 0, "PBEsol": 1}}, "with pure p spin": {"all_electron_a_in_HSE06_MHz": -489, "VASP's_error_percent": {"HSE06": -3, "r²SCAN": 2, "PBEsol": -2}}, "VASP's_error_in_b_in_HSE06_percent": 0}}, "⁶⁹Ga": {"I": "3/2", "γ/2π_MHz/T": 10.248, "Q_barn": 0.171, "natural_abundance_percent": 60.108, "tests_on_radicals": {"with s-like spin": {"all_electron_a_in_HSE06_MHz": 1783, "VASP's_error_percent": {"HSE06": -1, "r²SCAN": -3, "PBEsol": 0}}, "with pure p spin": {"all_electron_a_in_HSE06_MHz": -310, "VASP's_error_percent": {"HSE06": 22, "r²SCAN": 31, "PBEsol": 5}}, "VASP's_error_in_b_in_HSE06_percent": -2}}, "¹⁴N": {"I": "1", "γ/2π_MHz/T": 3.078, "Q_barn": 0.02044, "natural_abundance_percent": 99.632, "tests_on_radicals": {"with s-like spin": {"all_electron_a_in_HSE06_MHz": 127, "VASP's_error_percent": {"HSE06": 2, "r²SCAN": 13, "PBEsol": 5}}, "with pure p spin": {"all_electron_a_in_HSE06_MHz": 26.2, "VASP's_error_percent": {"HSE06": 6, "r²SCAN": 67, "PBEsol": 22}}, "VASP's_error_in_b_in_HSE06_percent": 3}}}, "about_the_shells": "No symmetry was imposed on the runs. The approximate point group has those of the crystal's operations that keep the nearby atoms within 0.07 Å (0.2 Å in a flexible network, if its bonds match), and the main spins and their couplings within 15%, in HSE06 or on a mesh if one was run. Spins and tensors are averaged over it, since the supercell and its k-point often have less symmetry than the defect. Where they split like nuclei by more than that, the group found is too low. A shell is the nuclei of one element that lie about as far from the defect's middle and whose principal values match within about 5% of the largest, by symmetry or by chance. Its values are their mean, and its place, neighbours and axis are those of one of them. Only the defect's own atoms, those with the most spin and the most strongly coupled are given, and none that lies nearly as close to the defect's image in the next cell. The values are for one frozen structure, whose spin can be gathered on fewer atoms than ESR finds. A real centre that hops or tunnels between like distortions shows their average, and one on another of the host's sites may differ.", "approximate_point_group": "C1", "shells": [{"nucleus": "⁵⁵Mn", "count": 1, "role": "the defect's own and the one with the most spin in HSE06", "place_Å": "1.60 0.00 -0.01", "neighbours": "4 N at 1.86 to 1.93 Å", "spin_on_each_atom": {"HSE06": 3.093, "DD-PBE0": 2.981, "r²SCAN": 2.892, "PBEsol": 2.695, "PBEsol on the mesh": 2.687}, "spin_in_its_sphere_in_HSE06": {"s": 0.022, "p": 0.028, "d": 2.992}, "isotropic_a_MHz": {"HSE06": -84.0, "DD-PBE0": -85.6, "r²SCAN": -64.8, "PBEsol": -82.0, "PBEsol on the mesh": -81.4}, "core's_part_of_a_in_HSE06_MHz": -253, "axial_b_MHz": {"HSE06": -23.4, "DD-PBE0": -23.7, "r²SCAN": -22.9, "PBEsol": -23.0, "PBEsol on the mesh": -23.1}, "principal_values_in_HSE06_MHz": [-131, -76.4, -44.7], "axis_of_b_in_HSE06": "-0.10 0.47 0.88", "quadrupole_coupling_eQVzz/h_MHz": {"HSE06": -57.9, "DD-PBE0": -53.1, "r²SCAN": -54.9, "PBEsol": -38.5, "PBEsol on the mesh": -39.5}, "η_in_HSE06": 0.77}, {"nucleus": "¹¹⁵In", "count": 1, "role": "the defect's own", "place_Å": "-1.60 0.00 0.01", "from_the_nearest_atom_with_the_most_spin_Å": 3.21, "neighbours": "4 N at 2.09 to 2.16 Å", "spin_on_each_atom": {"HSE06": 0.005, "DD-PBE0": 0.006, "r²SCAN": 0.007, "PBEsol": 0.009, "PBEsol on the mesh": 0.009}, "spin_in_its_sphere_in_HSE06": {"s": 0.004, "p": 0.004, "d": -0.001}, "isotropic_a_MHz": {"HSE06": 32.6, "DD-PBE0": 31.9, "r²SCAN": 35.4, "PBEsol": 36.4, "PBEsol on the mesh": 38.5}, "axial_b_MHz": {"HSE06": 1.18, "DD-PBE0": 1.4, "r²SCAN": 1.49, "PBEsol": 2.12, "PBEsol on the mesh": 2.15}, "principal_values_in_HSE06_MHz": [35.0, 31.6, 31.3], "axis_of_b_in_HSE06": "0.89 -0.36 -0.27", "quadrupole_coupling_eQVzz/h_MHz": {"HSE06": 119, "DD-PBE0": 118, "r²SCAN": 112, "PBEsol": 115, "PBEsol on the mesh": 114}, "η_in_HSE06": 0.3}, {"nucleus": "⁶⁹Ga", "count": 1, "place_Å": "0.00 -2.84 0.03", "from_the_nearest_atom_with_the_most_spin_Å": 3.26, "neighbours": "4 N at 1.92 to 1.95 Å", "spin_on_each_atom": {"HSE06": 0.013, "DD-PBE0": 0.013, "r²SCAN": 0.015, "PBEsol": 0.016, "PBEsol on the mesh": 0.016}, "spin_in_its_sphere_in_HSE06": {"s": 0.004, "p": 0.009, "d": 0.002}, "isotropic_a_MHz": {"HSE06": 26.1, "DD-PBE0": 26.2, "r²SCAN": 31.0, "PBEsol": 30.4, "PBEsol on the mesh": 32.9}, "axial_b_MHz": {"HSE06": 1.96, "DD-PBE0": 2.03, "r²SCAN": 2.21, "PBEsol": 2.19, "PBEsol on the mesh": 2.19}, "principal_values_in_HSE06_MHz": [30.0, 24.4, 23.9], "axis_of_b_in_HSE06": "0.06 0.91 -0.40", "quadrupole_coupling_eQVzz/h_MHz": {"HSE06": 11.3, "DD-PBE0": 11.2, "r²SCAN": 10.6, "PBEsol": 11.0, "PBEsol on the mesh": 10.9}, "η_in_HSE06": 0.83}, {"nucleus": "⁶⁹Ga", "count": 1, "place_Å": "3.15 -2.81 0.02", "from_the_nearest_atom_with_the_most_spin_Å": 3.21, "neighbours": "4 N at 1.93 to 1.97 Å", "spin_on_each_atom": {"HSE06": 0.013, "DD-PBE0": 0.013, "r²SCAN": 0.014, "PBEsol": 0.015, "PBEsol on the mesh": 0.016}, "spin_in_its_sphere_in_HSE06": {"s": 0.004, "p": 0.008, "d": 0.002}, "isotropic_a_MHz": {"HSE06": 24.8, "DD-PBE0": 24.8, "r²SCAN": 29.3, "PBEsol": 28.9, "PBEsol on the mesh": 30.9}, "axial_b_MHz": {"HSE06": 1.82, "DD-PBE0": 1.87, "r²SCAN": 2.02, "PBEsol": 2.01, "PBEsol on the mesh": 1.99}, "principal_values_in_HSE06_MHz": [28.4, 23.3, 22.6], "axis_of_b_in_HSE06": "-0.05 0.93 -0.37", "quadrupole_coupling_eQVzz/h_MHz": {"HSE06": 11.8, "DD-PBE0": 11.8, "r²SCAN": 11.3, "PBEsol": 11.5, "PBEsol on the mesh": 11.5}, "η_in_HSE06": 0.34}, {"nucleus": "⁶⁹Ga", "count": 1, "place_Å": "1.56 1.87 2.60", "from_the_nearest_atom_with_the_most_spin_Å": 3.21, "neighbours": "4 N at 1.93 to 1.99 Å", "spin_on_each_atom": {"HSE06": 0.011, "DD-PBE0": 0.012, "r²SCAN": 0.013, "PBEsol": 0.017, "PBEsol on the mesh": 0.017}, "spin_in_its_sphere_in_HSE06": {"s": 0.004, "p": 0.009}, "isotropic_a_MHz": {"HSE06": 23.8, "DD-PBE0": 24.2, "r²SCAN": 28.0, "PBEsol": 30.4, "PBEsol on the mesh": 31.9}, "axial_b_MHz": {"HSE06": 1.91, "DD-PBE0": 2.09, "r²SCAN": 2.15, "PBEsol": 2.66, "PBEsol on the mesh": 2.63}, "principal_values_in_HSE06_MHz": [27.6, 22.1, 21.7], "axis_of_b_in_HSE06": "-0.01 0.92 0.39", "quadrupole_coupling_eQVzz/h_MHz": {"HSE06": 13.3, "DD-PBE0": 13.0, "r²SCAN": 12.5, "PBEsol": 12.1, "PBEsol on the mesh": 12.2}, "η_in_HSE06": 0.52}, {"nucleus": "⁶⁹Ga", "count": 1, "place_Å": "4.75 0.01 0.03", "from_the_nearest_atom_with_the_most_spin_Å": 3.15, "neighbours": "4 N at 1.93 to 2.00 Å", "spin_on_each_atom": {"HSE06": 0.006, "DD-PBE0": 0.006, "r²SCAN": 0.007, "PBEsol": 0.009, "PBEsol on the mesh": 0.009}, "spin_in_its_sphere_in_HSE06": {"s": 0.003, "p": 0.004, "d": -0.001}, "isotropic_a_MHz": {"HSE06": 20.0, "DD-PBE0": 19.9, "r²SCAN": 23.1, "PBEsol": 23.0, "PBEsol on the mesh": 23.0}, "axial_b_MHz": {"HSE06": 0.98, "DD-PBE0": 1.09, "r²SCAN": 1.16, "PBEsol": 1.42, "PBEsol on the mesh": 1.38}, "principal_values_in_HSE06_MHz": [22.0, 19.1, 19.0], "axis_of_b_in_HSE06": "0.95 0.25 0.20", "quadrupole_coupling_eQVzz/h_MHz": {"HSE06": 16.4, "DD-PBE0": 16.2, "r²SCAN": 15.5, "PBEsol": 15.5, "PBEsol on the mesh": 15.5}, "η_in_HSE06": 0.18}, {"nucleus": "⁶⁹Ga", "count": 1, "place_Å": "3.17 -0.94 2.59", "from_the_nearest_atom_with_the_most_spin_Å": 3.18, "neighbours": "4 N at 1.93 to 2.01 Å", "spin_on_each_atom": {"HSE06": 0.007, "DD-PBE0": 0.007, "r²SCAN": 0.008, "PBEsol": 0.008, "PBEsol on the mesh": 0.008}, "spin_in_its_sphere_in_HSE06": {"s": 0.003, "p": 0.005}, "isotropic_a_MHz": {"HSE06": 18.7, "DD-PBE0": 17.7, "r²SCAN": 20.5, "PBEsol": 17.4, "PBEsol on the mesh": 17.8}, "axial_b_MHz": {"HSE06": 1.06, "DD-PBE0": 1.11, "r²SCAN": 1.25, "PBEsol": 1.29, "PBEsol on the mesh": 1.28}, "principal_values_in_HSE06_MHz": [20.9, 17.8, 17.6], "axis_of_b_in_HSE06": "0.73 -0.41 0.55", "quadrupole_coupling_eQVzz/h_MHz": {"HSE06": 17.7, "DD-PBE0": 17.6, "r²SCAN": 16.8, "PBEsol": 17.1, "PBEsol on the mesh": 17.3}, "η_in_HSE06": 0.34}, {"nucleus": "¹⁴N", "count": 1, "place_Å": "1.56 0.02 1.88", "from_the_nearest_atom_with_the_most_spin_Å": 1.88, "neighbours": "1 Mn at 1.88 Å and 3 Ga at 1.99 to 2.01 Å", "spin_on_each_atom": {"HSE06": -0.091, "DD-PBE0": -0.06, "r²SCAN": -0.038, "PBEsol": 0.011, "PBEsol on the mesh": 0.009}, "spin_in_its_sphere_in_HSE06": {"s": -0.006, "p": -0.081}, "isotropic_a_MHz": {"HSE06": -3.64, "DD-PBE0": -2.82, "r²SCAN": -1.89, "PBEsol": -1.28, "PBEsol on the mesh": -1.31}, "core's_part_of_a_in_HSE06_MHz": 1.89, "axial_b_MHz": {"HSE06": -2.28, "DD-PBE0": -1.93, "r²SCAN": -1.66, "PBEsol": -1.16, "PBEsol on the mesh": -1.19}, "principal_values_in_HSE06_MHz": [-8.21, -2.06, -0.65], "axis_of_b_in_HSE06": "0.00 -0.07 1.00", "quadrupole_coupling_eQVzz/h_MHz": {"HSE06": 1.35, "DD-PBE0": 1.21, "r²SCAN": 1.07, "PBEsol": 0.77, "PBEsol on the mesh": 0.79}, "η_in_HSE06": 0.37}], "agreement_between_methods": {"about": "Each is against HSE06. The overlap is 1 − Σ|s − s′|/Σ(|s| + |s′|) over all atoms, and is 1 where their spins are the same. The counts and the mean are over the shells above that have a principal value of 5 MHz or more in HSE06, and the mean is of the changes' sizes, in the principal value whose axis lies nearest to that of HSE06's largest.", "DD-PBE0": {"overlap_of_the_atoms'_spins": 0.97, "shells_with_the_same_sign_of_a": "8 of 8", "same_strongest_shell": true, "mean_change_in_the_largest_principal_value_percent": 4}, "r²SCAN": {"overlap_of_the_atoms'_spins": 0.94, "shells_with_the_same_sign_of_a": "8 of 8", "same_strongest_shell": true, "mean_change_in_the_largest_principal_value_percent": 18}, "PBEsol": {"overlap_of_the_atoms'_spins": 0.88, "shells_with_the_same_sign_of_a": "8 of 8", "same_strongest_shell": true, "mean_change_in_the_largest_principal_value_percent": 20}}, "host_crystal": {"space_group": "P6_3mc", "primitive_cell_Å": ["3.1839 0.0000 0.0000", "-1.5920 2.7574 0.0000", "0.0000 0.0000 5.1846"], "supercell_matrix": [[3, -1, 1], [-2, -3, 2], [1, -2, -2]], "nearest_image_Å": 12.6}, "run_times": ["a rough start in PBEsol or PBEsol+U, an HSE06 relaxation, and the couplings in HSE06 and then in the three other methods, and in PBEsol on a mesh, in VASP (156 atoms): 11,240 s on 32 vCPUs (AMD EPYC)."]}